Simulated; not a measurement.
{"formula": "Y4Ga2O9", "space_group": "P2_1/c", "property": "electric field gradients and quadrupole couplings", "method": {"name": "r²SCAN", "program": "dft", "known_error": "In our tests on 74 crystals, 83 quadrupole couplings of various elements lay typically 10% from the measured ones, and within 25% four times in five, though small ones can be far off."}, "notes": ["The gradients are for atoms at rest. Vzz is the tensor's principal value of largest size. A coupling is the size of eQVzz/h, for the isotope's tabulated quadrupole moment Q (Stone, IAEA, INDC(NDS)-0833, 2021). A site's number counts its element's sites in the structure's order.", "The remaining notes are on the crystal's structure and ground state.", "The gap in r²SCAN is typically 20 to 30% too narrow, by our tests."], "caution": "Some of these results are doubtful; see the notes after them.", "structure": {"cell": {"a": 7.379, "b": 10.587, "c": 11.321, "beta": 108.04}, "sites": [["Y", "4e", 0.0202, 0.102, 0.301], ["Y", "4e", 0.1624, 0.6188, 0.5848], ["Y", "4e", 0.3418, 0.1265, 0.9392], ["Y", "4e", 0.4791, 0.6158, 0.2198], ["Ga", "4e", 0.2091, 0.1725, 0.6244], ["Ga", "4e", 0.3431, 0.6694, 0.8923], ["O", "4e", 0.068, 0.2352, 0.4749], ["O", "4e", 0.0785, 0.5083, 0.3942], ["O", "4e", 0.2084, 0.744, 0.2517], ["O", "4e", 0.2118, 0.0051, 0.6529], ["O", "4e", 0.2328, 0.2438, 0.2716], ["O", "4e", 0.3041, 0.5064, 0.8405], ["O", "4e", 0.3675, 0.7346, 0.0456], ["O", "4e", 0.4315, 0.2559, 0.1123], ["O", "4e", 0.4358, 0.5068, 0.6082]], "relaxed_in": "r²SCAN", "starting_structure": "a calculated one from the Materials Project"}, "values": {"sites": {"Y1": {"Vzz_1e21_V_per_m2": 10.5, "asymmetry": 0.86}, "Y2": {"Vzz_1e21_V_per_m2": 11.4, "asymmetry": 0.35}, "Y3": {"Vzz_1e21_V_per_m2": -6.41, "asymmetry": 0.05}, "Y4": {"Vzz_1e21_V_per_m2": -6.39, "asymmetry": 0.48}, "Ga1": {"Vzz_1e21_V_per_m2": 8.87, "asymmetry": 0.5, "Vzz_axis": "at 82° to its shortest bond (to O)", "isotope": "69Ga", "quadrupole_coupling_size_MHz": 36.7, "highest_NQR_line_MHz": 19.1}, "Ga2": {"Vzz_1e21_V_per_m2": 8.63, "asymmetry": 0.77, "Vzz_axis": "at 83° to its shortest bond (to O)", "isotope": "69Ga", "quadrupole_coupling_size_MHz": 35.7, "highest_NQR_line_MHz": 19.5}, "O1": {"Vzz_1e21_V_per_m2": 5.46, "asymmetry": 0.32, "isotope": "17O", "quadrupole_coupling_size_MHz": 3.38, "highest_NQR_line_MHz": 0.996}, "O2": {"Vzz_1e21_V_per_m2": 0.97, "asymmetry": 0.78, "isotope": "17O", "quadrupole_coupling_size_MHz": 0.603, "highest_NQR_line_MHz": 0.165}, "O3": {"Vzz_1e21_V_per_m2": 4.26, "asymmetry": 0.09, "isotope": "17O", "quadrupole_coupling_size_MHz": 2.64, "highest_NQR_line_MHz": 0.79}, "O4": {"Vzz_1e21_V_per_m2": 5.81, "asymmetry": 0.22, "isotope": "17O", "quadrupole_coupling_size_MHz": 3.6, "highest_NQR_line_MHz": 1.07}, "O5": {"Vzz_1e21_V_per_m2": 5.05, "asymmetry": 0.1, "isotope": "17O", "quadrupole_coupling_size_MHz": 3.12, "highest_NQR_line_MHz": 0.936}, "O6": {"Vzz_1e21_V_per_m2": 5.48, "asymmetry": 0.04, "isotope": "17O", "quadrupole_coupling_size_MHz": 3.39, "highest_NQR_line_MHz": 1.02}, "O7": {"Vzz_1e21_V_per_m2": 6.57, "asymmetry": 0.24, "isotope": "17O", "quadrupole_coupling_size_MHz": 4.06, "highest_NQR_line_MHz": 1.21}, "O8": {"Vzz_1e21_V_per_m2": -4.06, "asymmetry": 0.64, "isotope": "17O", "quadrupole_coupling_size_MHz": 2.52, "highest_NQR_line_MHz": 0.707}, "O9": {"Vzz_1e21_V_per_m2": 1.23, "asymmetry": 0.89, "isotope": "17O", "quadrupole_coupling_size_MHz": 0.762, "highest_NQR_line_MHz": 0.205}}}, "ground_state": {"method": "r²SCAN", "program": "dft", "energy_above_hull_meV_per_atom": 29, "magnetic_order": "none"}, "notes_on_the_results": {"notes": ["By Löwdin's projections, Ga1's p orbital along the axis of Vzz holds 0.42 electrons, and the two across it 0.46 each on average; Ga2's p orbital along the axis of Vzz holds 0.41 electrons, and the two across it 0.46 each on average. These counts move charge from anions to cations, so they compare only between sites with like neighbours, and to about 0.03 electron. In our tests an imbalance of under 0.2 electron followed the gradient poorly.", "Where the asymmetry is near 1, Vzz's sign and axis say little.", "The remaining notes are on the crystal's structure and ground state.", "Learned potentials relaxed some other structures of this formula and put them higher, and DFT didn't calculate them, so one may still be lower."]}, "run_times": {"this_property": ["r²SCAN single point with electric field gradients (60 atoms, 48 k-points): 35 s on 16 vCPUs (AMD EPYC).", "r²SCAN single point (60 atoms, 48 k-points): 86 s on 16 vCPUs (AMD EPYC).", "Together these used 32 vCPU-minutes."]}}